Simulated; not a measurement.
{"formula": "In6Bi", "space_group": "R-3", "property": "surface energy and work function", "of": {"face": "(1 0 -1 0)", "terminations": ["In, with In at 0.36 Å and Bi at 1.07 Å beneath it as cut", "In, with In at 0.65 Å beneath it as cut"]}, "method": {"name": "r²SCAN on a slab", "program": "dft"}, "notes": ["The cut breaks 17.3 In–In (3.20 to 3.45 Å) and 6.5 In–Bi (3.30 Å) bonds per nm², for the two new faces together.", "The slab's two sides differ, so its energy and stress are their means, and any pair of numbers is in the order of the terminations.", "The slab is bare and stoichiometric. A learned potential (PET-OMat) chose its cut and starting positions, from which r²SCAN relaxed it, with its middle held.", "The values leave out spin–orbit coupling."], "caution": "Some of these results are doubtful; see the notes after them.", "values": {"mean_surface_energy_J_per_m2": null, "work_function_eV": null}, "structure": {"cell": {"a": 14.603, "c": 3.164}, "sites": [["In", "18f", 0.0564, 0.2489, 1.0423], ["Bi", "3a", 0, 0, 0]], "relaxed_in": "r²SCAN", "starting_structure": "a calculated one from the Alexandria database", "slab": {"atoms": 28, "thickness_A": 16.9, "surface_cell": {"a": 3.16, "b": 14.6, "gamma": 90.0}}}, "ground_state": {"method": "r²SCAN", "program": "dft", "energy_above_hull_meV_per_atom": 52, "magnetic_order": "none"}, "notes_on_the_results": {"notes": ["More than 3.5 Å below the face, neighbouring atoms move 1.0 Å against each other as the slab relaxes, so it may no longer be a piece of this crystal. So its figures are unreliable, and none is given as a value.", "The remaining notes are on the crystal's structure and ground state.", "The crystal's relaxation moved far from the starting structure."], "on_the_method": {"known_error": "None applies, since it gives no value."}}, "run_times": {"this_property": ["The learned potential PET-OMat, first guess at the structure, which DFT may not use (7 atoms): 12 s on 4 vCPUs (AMD EPYC).", "The learned potential PET-OMat, screening and relaxations of candidate slabs, 3 runs (at most 112 atoms): from 52 s (1 face) to 4.3 min (14 faces) on 16 vCPUs, summing to 6.5 min.", "r²SCAN relaxation in a fixed cell, 6 runs (cell with vacuum): from 41 s (28 atoms, 25 k-points, 8 steps) to 4.1 min (28 atoms, 36 k-points, 10 steps) on 16 vCPUs, summing to 12 min.", "r²SCAN single point, 10 runs: from 23 s (7 atoms, 1,078 k-points) to 2.3 min (28 atoms, 72 k-points, cell with vacuum) on 16 vCPUs, summing to 10 min.", "Together these used 7.7 vCPU-hours.", "These runs were for 6 cuts of its faces together."]}}